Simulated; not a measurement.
{"formula": "KTl3In2Br6", "space_group": "C2/m", "property": "band gap", "method": {"name": "HSE06, without phonons or spin–orbit coupling, but for the values that name the coupling", "program": "dft", "known_error": "In our tests on 150 semiconductors to which it gave 1 to 4 eV, HSE06 missed the measured gap by 0.3 eV on average, and was up to about 1 eV too narrow in ionic ones."}, "notes": ["The change that spin–orbit coupling makes to the gap is from HSE06 made self-consistent with it.", "In our tests on five halides of Tl or Pb, HSE06's gap with the coupling was 0.4 to 1.0 eV narrower than the measured one.", "Coordinates of k are in the reciprocal axes of the conventional cell."], "values": {"band_gap_eV": 2.59, "gap_type": "indirect, but nearly direct", "valence_top_at": "zone-boundary point k = (0, 1, 0)", "conduction_bottom_at": "zone-boundary point k = (0.5, 0.5, −0.5)", "least_direct_gap_eV": 2.61, "least_direct_gap_at": "zone-boundary point k = (0, 1, 0)", "band_gap_with_spin_orbit_eV": 2.46, "least_direct_gap_with_spin_orbit_eV": 2.48}, "structure": {"cell": {"a": 8.071, "b": 13.949, "c": 8.034, "beta": 109.46}, "sites": [["K", "2a", 0, 0, 0], ["Tl", "2d", 0, 0.5, 0.5], ["Tl", "4h", 0, 0.1677, 0.5], ["In", "4g", 0, 0.3336, 0], ["Br", "4i", 0.2458, 0, 0.7508], ["Br", "8j", 0.2456, 0.165, 0.2437]], "relaxed_in": "r²SCAN+rVV10", "starting_structure": "a calculated one from the Alexandria database"}, "ground_state": {"method": "r²SCAN+rVV10", "program": "dft", "energy_above_hull_meV_per_atom": 42, "band_gap_eV": 2.16, "band_gap_with_spin_orbit_eV": 2.03, "magnetic_order": "none"}, "run_times": {"this_property": ["HSE06 single point with band energies (12 atoms, 3×3×3 k-mesh, bands at 4 k-points): 33 s on 16 vCPUs (Intel Xeon).", "HSE06 single point (12 atoms, 8 k-points): 8 s on 16 vCPUs (Intel Xeon).", "HSE06+SOC single point (12 atoms, 8 k-points): 43 s on 16 vCPUs (Intel Xeon).", "Together these used 22 vCPU-minutes."]}}